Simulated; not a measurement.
{"formula": "TaRu3", "space_group": "I4/mmm", "property": "Raman spectrum", "method": {"name": "harmonic modes at Γ, from force constants by perturbation theory in r²SCAN", "program": "The DFT code, with our own scripts for the modes and their symmetries", "known_error": "In our tests on 8 metals, half of 23 measured Raman lines were met within 2.1%, but three were 13 to 15% off."}, "notes": ["The lines' areas aren't calculated.", "The k-points can move a metal's low modes far: in our tests a denser mesh raised one by half in one metal, and made a large imaginary one real in another.", "The values leave out spin–orbit coupling."], "caution": "Some of these results are doubtful; see the notes after them.", "values": {"lines_allowed_by_symmetry": 6, "strongest_line_cm-1": null, "strongest_line_percent_of_area": null, "strongest_line_efficiency_1e-9_per_cm_per_sr": null, "total_efficiency_1e-9_per_cm_per_sr": null, "lines": [{"frequency_cm-1": 103, "symmetry": "Eg", "kinetic_energy_and_motion": "Ta 86%"}, {"frequency_cm-1": 130, "symmetry": "A1g", "kinetic_energy_and_motion": "Ta 98%"}, {"frequency_cm-1": 144, "symmetry": "Eg", "kinetic_energy_and_motion": "Ru 100%"}, {"frequency_cm-1": 166, "symmetry": "B1g", "kinetic_energy_and_motion": "Ru 100%"}, {"frequency_cm-1": 196, "symmetry": "Eg", "kinetic_energy_and_motion": "Ru 86%"}, {"frequency_cm-1": 197, "symmetry": "A1g", "kinetic_energy_and_motion": "Ru 98%"}], "optical_modes_by_where_symmetry_allows_them": {"Raman": "2A1g + B1g + 3Eg", "infrared": "3A2u + 4Eu", "neither Raman nor infrared": "B2u"}}, "structure": {"cell": {"a": 3.856, "c": 15.658}, "sites": [["Ta", "4e", 0, 0, 0.1196], ["Ru", "4c", 0, 0.5, 0], ["Ru", "4d", 0, 0.5, 0.25], ["Ru", "4e", 0, 0, 0.3716]], "relaxed_in": "r²SCAN", "starting_structure": "a calculated one from the Alexandria database"}, "ground_state": {"method": "r²SCAN", "program": "dft", "energy_above_hull_meV_per_atom": 83, "magnetic_order": "none"}, "notes_on_the_results": {"notes": ["In r²SCAN the crystal has no gap, so any laser would be in resonance.", "A separate calculation of its harmonic spectrum, by frozen waves, found no imaginary mode at its own wavevectors.", "The remaining notes are on the crystal's structure and ground state.", "Another structure of this formula, one from the Materials Project in space group Pm-3m, lies 18 meV per atom below the crystal."]}, "run_times": {"this_property": ["r²SCAN DFPT Γ-point phonons with their ground state (8 atoms, 800 k-points): 32 min on 16 vCPUs (Intel Xeon)."]}}